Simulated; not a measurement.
{"formula": "Ni7PtSi8", "space_group": "P-1", "property": "Raman spectrum", "method": {"name": "harmonic modes at Γ, from force constants by perturbation theory in r²SCAN", "program": "The DFT code, with our own scripts for the modes and their symmetries", "known_error": "In our tests on 8 metals, half of 23 measured Raman lines were met within 2.1%, but three were 13 to 15% off."}, "notes": ["Only a few kinds of bond are examined in naming a mode's motion, so it may also stretch others.", "The lines' areas aren't calculated.", "The k-points can move a metal's low modes far: in our tests a denser mesh raised one by half in one metal, and made a large imaginary one real in another.", "The values leave out spin–orbit coupling."], "caution": "Some of these results are doubtful; see the notes after them.", "structure": {"cell": {"a": 7.656, "b": 7.673, "c": 8.5, "alpha": 114.29, "beta": 114.22, "gamma": 95.03}, "sites": [["Ni", "2i", 0.0292, 0.3394, 0.3762], ["Ni", "2i", 0.1637, 0.9691, 0.6253], ["Ni", "2i", 0.2244, 0.914, 0.1265], ["Ni", "2i", 0.279, 0.5909, 0.8706], ["Ni", "2i", 0.3424, 0.53, 0.3794], ["Ni", "2i", 0.4132, 0.2199, 0.1277], ["Ni", "2i", 0.4682, 0.1573, 0.6195], ["Pt", "2i", 0.0911, 0.2807, 0.8744], ["Si", "2i", 0.066, 0.6376, 0.386], ["Si", "2i", 0.1123, 0.1903, 0.1305], ["Si", "2i", 0.1407, 0.067, 0.3815], ["Si", "2i", 0.2114, 0.6211, 0.1369], ["Si", "2i", 0.3071, 0.8889, 0.8759], ["Si", "2i", 0.3626, 0.4452, 0.6254], ["Si", "2i", 0.4018, 0.3054, 0.8744], ["Si", "2i", 0.4431, 0.8617, 0.6256]], "relaxed_in": "r²SCAN", "starting_structure": "an ordered model of a disordered alloy, made by putting other elements into a structure from the Materials Project or the Crystallography Open Database and relaxing it with the learned potential PET-OMat"}, "values": {"lines_allowed_by_symmetry": 48, "strongest_line_cm-1": null, "strongest_line_percent_of_area": null, "strongest_line_efficiency_1e-9_per_cm_per_sr": null, "total_efficiency_1e-9_per_cm_per_sr": null, "lines": [{"frequency_cm-1": 92, "symmetry": "Ag", "kinetic_energy_and_motion": "Pt 85%"}, {"frequency_cm-1": 118, "symmetry": "Ag", "kinetic_energy_and_motion": "Pt 80%"}, {"frequency_cm-1": 123, "symmetry": "Ag", "kinetic_energy_and_motion": "Pt 66%, Ni 24%"}, {"frequency_cm-1": 134, "symmetry": "Ag", "kinetic_energy_and_motion": "Ni 69%, Pt 17%"}, {"frequency_cm-1": 141, "symmetry": "Ag", "kinetic_energy_and_motion": "Ni 73%, Si 26%"}, {"frequency_cm-1": 147, "symmetry": "Ag", "kinetic_energy_and_motion": "Ni 69%, Si 30%"}, {"frequency_cm-1": 148, "symmetry": "Ag", "kinetic_energy_and_motion": "Ni 74%, Si 25%"}, {"frequency_cm-1": 153, "symmetry": "Ag", "kinetic_energy_and_motion": "Ni 76%, Si 22%"}, {"frequency_cm-1": 155, "symmetry": "Ag", "kinetic_energy_and_motion": "Ni 77%, Si 20%"}, {"frequency_cm-1": 157, "symmetry": "Ag", "kinetic_energy_and_motion": "Ni 70%, Si 28%"}, {"frequency_cm-1": 169, "symmetry": "Ag", "kinetic_energy_and_motion": "Ni 86%"}, {"frequency_cm-1": 175, "symmetry": "Ag", "kinetic_energy_and_motion": "Ni 68%, Si 27%"}, {"frequency_cm-1": 176, "symmetry": "Ag", "kinetic_energy_and_motion": "Ni 84%, Si 16%"}, {"frequency_cm-1": 188, "symmetry": "Ag", "kinetic_energy_and_motion": "Ni 84%"}, {"frequency_cm-1": 193, "symmetry": "Ag", "kinetic_energy_and_motion": "Ni 89%"}, {"frequency_cm-1": 195, "symmetry": "Ag", "kinetic_energy_and_motion": "Ni 88%"}, {"frequency_cm-1": 211, "symmetry": "Ag", "kinetic_energy_and_motion": "Ni 92%"}, {"frequency_cm-1": 213, "symmetry": "Ag", "kinetic_energy_and_motion": "Ni 83%"}, {"frequency_cm-1": 216, "symmetry": "Ag", "kinetic_energy_and_motion": "Ni 73%, Si 27%"}, {"frequency_cm-1": 218, "symmetry": "Ag", "kinetic_energy_and_motion": "Ni 89%"}, {"frequency_cm-1": 222, "symmetry": "Ag", "kinetic_energy_and_motion": "Ni 83%, Si 17%"}, {"frequency_cm-1": 228, "symmetry": "Ag", "kinetic_energy_and_motion": "Ni 91%"}, {"frequency_cm-1": 232, "symmetry": "Ag", "kinetic_energy_and_motion": "Ni 66%, Si 31%"}, {"frequency_cm-1": 244, "symmetry": "Ag", "kinetic_energy_and_motion": "Ni 74%, Si 24%"}, {"frequency_cm-1": 252, "symmetry": "Ag", "kinetic_energy_and_motion": "Ni 56%, Si 42%"}, {"frequency_cm-1": 273, "symmetry": "Ag", "kinetic_energy_and_motion": "Si 75%, Ni 24%; stretches Ni–Si"}, {"frequency_cm-1": 277, "symmetry": "Ag", "kinetic_energy_and_motion": "Si 81%, Ni 18%; stretches Ni–Si"}, {"frequency_cm-1": 282, "symmetry": "Ag", "kinetic_energy_and_motion": "Si 77%, Ni 23%; stretches Ni–Si"}, {"frequency_cm-1": 289, "symmetry": "Ag", "kinetic_energy_and_motion": "Si 84%; stretches Ni–Si"}, {"frequency_cm-1": 290, "symmetry": "Ag", "kinetic_energy_and_motion": "Si 77%, Ni 22%; stretches Ni–Si"}, {"frequency_cm-1": 304, "symmetry": "Ag", "kinetic_energy_and_motion": "Si 94%; stretches Ni–Si"}, {"frequency_cm-1": 318, "symmetry": "Ag", "kinetic_energy_and_motion": "Si 88%; stretches Ni–Si"}, {"frequency_cm-1": 325, "symmetry": "Ag", "kinetic_energy_and_motion": "Si 83%, Ni 17%; stretches Ni–Si"}, {"frequency_cm-1": 330, "symmetry": "Ag", "kinetic_energy_and_motion": "Si 82%, Ni 18%; stretches Ni–Si"}, {"frequency_cm-1": 337, "symmetry": "Ag", "kinetic_energy_and_motion": "Si 86%; stretches Ni–Si"}, {"frequency_cm-1": 344, "symmetry": "Ag", "kinetic_energy_and_motion": "Si 81%, Ni 19%; stretches Ni–Si"}, {"frequency_cm-1": 352, "symmetry": "Ag", "kinetic_energy_and_motion": "Si 84%, Ni 15%; stretches Ni–Si"}, {"frequency_cm-1": 355, "symmetry": "Ag", "kinetic_energy_and_motion": "Si 79%, Ni 20%; stretches Ni–Si"}, {"frequency_cm-1": 359, "symmetry": "Ag", "kinetic_energy_and_motion": "Si 78%, Ni 21%; stretches Ni–Si"}, {"frequency_cm-1": 368, "symmetry": "Ag", "kinetic_energy_and_motion": "Si 84%, Ni 16%; stretches Ni–Si"}, {"frequency_cm-1": 370, "symmetry": "Ag", "kinetic_energy_and_motion": "Si 87%; stretches Ni–Si"}, {"frequency_cm-1": 379, "symmetry": "Ag", "kinetic_energy_and_motion": "Si 87%; stretches Ni–Si"}, {"frequency_cm-1": 380, "symmetry": "Ag", "kinetic_energy_and_motion": "Si 85%; stretches Ni–Si"}, {"frequency_cm-1": 388, "symmetry": "Ag", "kinetic_energy_and_motion": "Si 79%, Ni 20%; stretches Ni–Si"}, {"frequency_cm-1": 392, "symmetry": "Ag", "kinetic_energy_and_motion": "Si 91%; stretches Ni–Si"}, {"frequency_cm-1": 395, "symmetry": "Ag", "kinetic_energy_and_motion": "Si 89%; stretches Ni–Si"}, {"frequency_cm-1": 407, "symmetry": "Ag", "kinetic_energy_and_motion": "Si 92%; stretches Ni–Si"}, {"frequency_cm-1": 428, "symmetry": "Ag", "kinetic_energy_and_motion": "Si 95%"}], "optical_modes_by_where_symmetry_allows_them": {"Raman": "48Ag", "infrared": "45Au"}}, "ground_state": {"method": "r²SCAN", "program": "dft", "energy_above_hull_meV_per_atom": 6, "magnetic_order": "none"}, "notes_on_the_results": {"notes": ["In r²SCAN the crystal has no gap, so any laser would be in resonance.", "A separate calculation of its harmonic spectrum, by frozen waves, found no imaginary mode at its own wavevectors."]}, "run_times": {"this_property": ["r²SCAN DFPT Γ-point phonons with their ground state (32 atoms, 294 k-points): 19 h on 16 vCPUs (AMD EPYC)."]}}